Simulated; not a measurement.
{"formula": "Fe2NiIr6", "space_group": "P4_2/mnm", "property": "relaxed structure and formation energy", "method": {"name": "r²SCAN", "program": "dft", "known_error": "On magnetic metals in our tests, it missed measured formation enthalpies by 0.08 eV per atom and volumes by 2% on average. Its competing phases and elements may have used any of our builds. Put on one zero, their energies agreed within 0.13 meV per atom in nine of ten, but about one magnetic run in fifty ended in another state."}, "notes": ["A learned potential took the relaxation's first steps, and DFT finished it. No distortion of lower symmetry was looked for, except any that an order of spins or orbitals brings, so the crystal may be unstable against one.", "The values with spin–orbit coupling rest on a further run, with no atom moved and the spins started along c. All the others leave it out.", "The hull is built from a list of measured and predicted phases of these elements, in the same method. Most of those were relaxed by a learned potential and then loosely by DFT, which in a few left the potential's cell as it was.", "In our tests the cohesive energies of 22 transition metals missed by 0.4 eV per atom on average, and a compound carries its elements' errors in proportion.", "The states at the Fermi level are averaged over about 0.1 eV.", "A label such as Ir1 counts that element's sites, in the structure's order.", "The formation energy is relative to ferromagnetic bcc Fe, ferromagnetic fcc Ni and fcc Ir.", "Our list of phases has no other structure of this formula, so none was compared.", "r²SCAN puts the magnetic metals Cr, Fe and Co too low in energy beside many of their compounds, so one that has been made can seem unstable, most of all where that element is among its competing phases. In our tests, the formation energies of CoSb, Co₂P, Zr₂Co, HfCo₂, FeGe, FeSi and Cr₃Si lay about 0.1 to 0.2 eV per atom above measured ones, but those of Pt's alloys with Cr or Fe (CrPt₃, FePt, FePt₃ and Fe₃Pt) lay about as far below.", "r²SCAN can give a metal moments that are too large, or that the real one lacks, and can choose the wrong order."], "structure": {"cell": {"a": 7.946, "c": 3.827}, "sites": [["Fe", "4f", 0.33, 0.33, 0], ["Ni", "2a", 0, 0, 0], ["Ir", "4g", 0.3399, 0.6601, 0], ["Ir", "8i", 0.0062, 0.6697, 0]], "relaxed_in": "r²SCAN", "before_relaxation": {"source": "a calculated one from the Alexandria database", "space_group": "P4_2/mnm", "cell": {"a": 8.003, "c": 3.819}, "sites": [["Fe", "4f", 0.3269, 0.3269, 0], ["Ni", "2a", 0, 0, 0], ["Ir", "4g", 0.341, 0.659, 0], ["Ir", "8i", 0.0061, 0.6701, 0]]}}, "values": {"formation_energy_eV_per_atom": -0.057, "energy_above_hull_meV_per_atom": 50, "cohesive_energy_eV_per_atom": 6.36, "band_gap_eV": 0.0, "states_at_fermi_level_per_eV_per_atom": 0.79, "unenhanced_sommerfeld_coefficient_mJ_per_K2_per_mol_of_atoms": 1.87, "density_g_per_cm3": 18.19, "volume_Å3_per_atom": 13.43, "magnetic_order": "antiferromagnetic", "kind_of_order_is_decided_in_this_method": true, "net_moment_μB_per_formula_unit": 0.0, "formation_energy_with_spin_orbit_eV_per_atom": -0.064, "band_gap_with_spin_orbit_eV": 0.0, "states_at_fermi_level_with_spin_orbit_per_eV_per_atom": 0.82, "dimensions_of_bonding": 3, "is_polar": false, "nearest_neighbours_Å": {"Fe–Ir": 2.62, "Ni–Ir": 2.63}, "neighbours": {"Fe": "10 Ir at 2.62 to 2.70 Å and 2 Ni at 2.70 Å [cuboctahedron]", "Ni": "8 Ir at 2.63 Å and 4 Fe at 2.70 Å [cuboctahedron]", "Ir1": "4 Fe (2 at 2.62 and 2 at 2.70 Å), 2 Ni at 2.63 Å and 6 Ir (2 at 2.65 and 4 at 2.69 Å) [cuboctahedron]", "Ir2": "1 Ni at 2.63 Å, 3 Fe (2 at 2.64 and 1 at 2.67 Å) and 8 Ir (1 at 2.65, 2 at 2.69 and 5 at 2.70 Å) [cuboctahedron]"}, "shortest_distances_of_other_pairs_Å": {"Fe–Fe": 3.82, "Ni–Ni": 3.83}, "lowest_mixture_of_other_formulas": [{"formula": "FeIr7", "space_group": "Fm-3m", "share_of_atoms": 0.642, "formation_energy_eV_per_atom": -0.071, "structure_is_from": "Alexandria"}, {"formula": "FeIr", "space_group": "Pm-3m", "share_of_atoms": 0.21, "formation_energy_eV_per_atom": -0.2, "structure_is_by_analogy": true}, {"formula": "FeNi3", "space_group": "Pm-3m", "share_of_atoms": 0.148, "formation_energy_eV_per_atom": -0.13, "structure_is_from": "the Materials Project"}], "energy_above_that_mixture_meV_per_atom": 50}, "run_times": {"relaxation_and_ground_state": ["The learned potential PET-OMat, first guess at the structure, which DFT may not use (18 atoms): 12 s on 4 vCPUs (Intel Xeon).", "r²SCAN single point (18 atoms, 32 k-points, spin-polarised): 9.3 min on 4 vCPUs (Intel Xeon).", "r²SCAN single point (18 atoms, 180 k-points, spin-polarised, light settings): 4.3 min on 16 vCPUs (Intel Xeon).", "r²SCAN relaxation, 2 runs (18 atoms, 160 k-points, spin-polarised): 13 s (6 steps) and 46 s (5 steps) on 16 vCPUs.", "r²SCAN single point (18 atoms, 180 k-points, light settings): 19 s on 4 vCPUs (Intel Xeon).", "r²SCAN single point, 15 runs (spin-polarised): from 7 s (18 atoms, 180 k-points, light settings) to 89 s (36 atoms, 90 k-points, light settings) on 16 vCPUs, summing to 8.6 min.", "r²SCAN single point with band energies (18 atoms, 400 k-points, bands at 186 k-points, spin-polarised): 84 s on 16 vCPUs (Intel Xeon).", "r²SCAN single point with density of states (18 atoms, 108 k-points, 864-point k-mesh for the density of states, spin-polarised): 87 s on 16 vCPUs (Intel Xeon).", "r²SCAN+SOC single point with density of states (18 atoms, 108 k-points, 864-point k-mesh for the density of states): 48 s on 16 vCPUs (AMD EPYC).", "Together these used 5.3 vCPU-hours."]}}